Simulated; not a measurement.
{"formula": "Fe3O4", "space_group": "Fd-3m", "property": "the elastic constants, and the bulk, shear and Young's moduli", "method": {"name": "small strains, starting from the crystal as relaxed in r²SCAN+D4", "program": "our DFT code", "run_in": "r²SCAN+D4", "as_run": ["Our DFT code strained the relaxed crystal, in r²SCAN+D4."], "in_general": "The cell is strained slightly along each independent direction, its atoms are relaxed, and the elastic constants are read from the stresses, in the ground state's own method and magnetic order. The moduli are Hill's means for a dense polycrystal at 0 K. They say how a perfect crystal gives at first, and nothing of when it yields or breaks. Our DFT code, VASP or ABINIT gives the forces and stresses, and our own scripts fit the constants to them. Outside our DFT code they also relax the atoms, and they correct VASP's stress for its cutoff.", "caveats": ["The ground state's runs didn't search the filling of the open d or f shell, so a state of lower energy, perhaps with a gap, may have been missed."]}, "notes": ["Our DFT code strained the relaxed crystal, in r²SCAN+D4."], "caution": "Some of these results are doubtful; see the notes after them.", "structure": {"origin_choice": 2, "cell": {"a": 8.392}, "sites": [["Fe", "8a", 0.125, 0.125, 0.125], ["Fe", "16d", 0.5, 0.5, 0.5], ["O", "32e", 0.2543, 0.2543, 0.2543]], "relaxed_in": "r²SCAN+D4", "starting_structure": "a measured one from the Crystallography Open Database"}, "values": {"bulk_modulus_in_GPa": null, "shear_modulus_in_GPa": null, "Young's_modulus_in_GPa": null}, "notes_on_the_results": {"notes": ["Stiffness: no reliable result. By the program dftd4, D4's coefficients change steeply with the strain, as they do at a step in that term, so the stresses give no reliable elastic constants.", "A linear fit to the stresses all the same gives, in GPa, C₁₁ = 246, C₁₂ = 142, C₄₄ = 47.6 (atoms relaxed under strains of about 2%). Hill's mean of those gives a bulk modulus of 176 GPa and a shear modulus of 49.2 GPa. These numbers may be far off, and don't count as results."]}, "run_times": {"this_calculation": ["Our DFT code, r²SCAN+D4 relaxation in a fixed cell for the elastic constants, 3 runs (14 atoms, 12×12×12 k-mesh, spin-polarised): from 47 s (1 step) to 8.7 min (5 steps) on 16 vCPUs, summing to 14 min.", "dftd4, D4 dispersion coefficients under strain (14 atoms): 1 s on 4 vCPUs (AMD EPYC).", "Together these used 3.7 vCPU-hours."]}}